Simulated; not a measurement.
{"formula": "Au2Bi", "space_group": "I4/mmm", "property": "electric field gradients and quadrupole couplings", "method": {"name": "r²SCAN", "program": "dft", "known_error": "These runs use's own PAW data, which differ from the ground state's."}, "notes": ["Spin–orbit coupling is left out, which can move the gradients at and beside Au and Bi. In our tests it moved some heavy elements' by next to nothing, and Bi's in Bi₂Se₃ by over half."], "caution": "Some of these results are doubtful; see the notes after them.", "values": {"sites": {"Au": {"Vzz_1e21_V_per_m2": 3.63, "asymmetry": 0.0, "isotope": "197Au", "quadrupole_coupling_size_MHz": 48.0, "highest_NQR_line_MHz": 24.0}, "Bi": {"Vzz_1e21_V_per_m2": 8.8, "asymmetry": 0.0, "Vzz_axis": "along c (towards a neighbouring Au)", "isotope": "209Bi", "quadrupole_coupling_size_MHz": 89.8, "highest_NQR_line_MHz": 15.0}}}, "structure": {"cell": {"a": 3.607, "c": 9.982}, "sites": [["Au", "4e", 0, 0, 0.3162], ["Bi", "2a", 0, 0, 0]], "relaxed_in": "r²SCAN", "starting_structure": "a calculated one from the Alexandria database"}, "ground_state": {"method": "r²SCAN", "program": "dft", "energy_above_hull_meV_per_atom": 123, "magnetic_order": "none"}, "notes_on_the_results": {"notes": ["The gradients are for atoms at rest. Vzz is the tensor's principal value of largest size. A coupling is the size of eQVzz/h, for the isotope's tabulated quadrupole moment Q (Stone, IAEA, INDC(NDS)-0833, 2021, and for Bi arXiv:2503.19488).", "By Löwdin's projections in the DFT code, Bi's p orbital along the axis of Vzz holds 1.09 electrons, and the two across it 1.06 each on average. These counts move charge from anions to cations, so they compare only between sites with like neighbours, and to about 0.03 electron. In our tests an imbalance of under 0.2 electron followed the gradient poorly.", "The gradient at Au is less sure than the known error says. Those of linear gold(I) were 11 to 38% too small, and those of square-planar gold(III) up to 1.9 mm/s off, most of all where the measured one is near zero.", "At Au, a coarser mesh of k-points may change the gradient by up to a quarter, or by 0.04 × 10²¹ V/m² where it is small.", "The remaining notes are on the crystal's structure and ground state.", "Another structure of this formula, a measured one (COD 9013900) in space group Fd-3m, lies 96 meV per atom below the crystal."]}, "run_times": {"this_property": ["r²SCAN single point with electric field gradients (3 atoms, 16,384 k-points): 67 s on 4 vCPUs (Intel Xeon).", "r²SCAN single point with electric field gradients on a coarser k-mesh as a check (3 atoms, 6,561 k-points): 67 s on 4 vCPUs (Intel Xeon).", "r²SCAN single point (3 atoms, 3,888 k-points): 31 s on 4 vCPUs (Intel Xeon).", "Together these used 11 vCPU-minutes."]}}